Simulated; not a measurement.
{"formula": "Rb2CaNiCl6", "space_group": "R-3m", "property": "relaxed structure and formation energy", "method": {"name": "r²SCAN+U+rVV10 (U = 2.4 eV on Ni)", "program": "dft", "known_error": "On oxides and halides with a U in our tests, it missed measured formation enthalpies by 0.03 eV per atom and volumes by 2% on average. Its competing phases and elements may have used any of our builds. Put on one zero, their energies agreed within 0.13 meV per atom in nine of ten, but about one magnetic run in fifty ended in another state."}, "notes": ["A learned potential took the relaxation's first steps, and DFT finished it. No distortion of lower symmetry was looked for, except any that an order of spins or orbitals brings, so the crystal may be unstable against one.", "The hull is built from a list of measured and predicted phases of these elements, in the same method. Most of those were relaxed by a learned potential and then loosely by DFT, which in a few left the potential's cell as it was.", "The energies of the metals with a U, and of O₂, F₂ and Cl₂, each have a shift that is fitted to measured formation enthalpies.", "A label such as Rb1 counts that element's sites, in the structure's order.", "The formation energy is relative to bcc Rb, fcc Ca, Ni's fitted energy and Cl₂'s fitted energy.", "Our list of phases has no other structure of this formula, so none was compared.", "Its gap is called direct or indirect in the zone of the magnetic cell, which is twice as large as the crystal's primitive cell and folds its bands.", "In our tests on five chlorides and bromides, the gap in r²SCAN with a U was up to 1.5 eV too narrow.", "r²SCAN+U+rVV10 can choose the wrong magnetic order, or give one to a crystal that really has none."], "values": {"formation_energy_eV_per_atom": -2.039, "energy_above_hull_meV_per_atom": 33, "band_gap_eV": 3.29, "gap_is_direct": false, "least_direct_gap_eV": 3.31, "density_g_per_cm3": 3.0, "volume_Å3_per_atom": 26.74, "magnetic_order": "antiferromagnetic", "kind_of_order_is_decided_in_this_method": true, "net_moment_μB_per_formula_unit": 0.0, "dimensions_of_bonding": 3, "is_polar": false, "nearest_neighbours_Å": {"Ni–Cl": 2.39, "Ca–Cl": 2.64, "Rb–Cl": 3.48}, "neighbours": {"Rb1": "12 Cl (3 at 3.48, 6 at 3.57 and 3 at 3.83 Å) [RbCl₁₂ anticuboctahedron]", "Rb2": "12 Cl (6 at 3.57, 3 at 3.61 and 3 at 3.82 Å) [RbCl₁₂ cuboctahedron]", "Ca": "6 Cl (3 at 2.64 and 3 at 2.68 Å) [CaCl₆ octahedron, angles 81 to 94°]", "Ni1": "6 Cl at 2.39 Å [NiCl₆ octahedron]", "Ni2": "6 Cl at 2.44 Å [NiCl₆ octahedron]", "Cl1 and Cl2": "1 Ni at 2.39 to 2.44 Å, 1 Ca at 2.64 to 2.68 Å and 4 Rb at 3.48 to 3.83 Å"}, "shortest_distances_of_other_pairs_Å": {"Ca–Ni": 3.17}, "lowest_mixture_of_other_formulas": [{"formula": "RbCaCl3", "space_group": "Pnma", "share_of_atoms": 0.5, "formation_energy_eV_per_atom": -2.578, "structure_is_from": "Alexandria"}, {"formula": "RbNiCl3", "space_group": "P6_3/mmc", "share_of_atoms": 0.5, "formation_energy_eV_per_atom": -1.567, "structure_is_from": "the Materials Project"}], "energy_above_that_mixture_meV_per_atom": 33}, "structure": {"cell": {"a": 7.132, "c": 36.415}, "sites": [["Rb", "6c", 0, 0, 0.1289], ["Rb", "6c", 0, 0, 0.2925], ["Ca", "6c", 0, 0, 0.413], ["Ni", "3a", 0, 0, 0], ["Ni", "3b", 0, 0, 0.5], ["Cl", "18h", 0.1575, 0.8425, 0.0383], ["Cl", "18h", 0.1622, 0.8378, 0.4617]], "relaxed_in": "r²SCAN+U+rVV10 (U = 2.4 eV on Ni)", "before_relaxation": {"source": "a calculated one from the Alexandria database", "space_group": "R-3m", "cell": {"a": 7.272, "c": 37.03}, "sites": [["Rb", "6c", 0, 0, 0.1291], ["Rb", "6c", 0, 0, 0.2955], ["Ca", "6c", 0, 0, 0.4126], ["Ni", "3a", 0, 0, 0], ["Ni", "3b", 0, 0, 0.5], ["Cl", "18h", 0.1565, 0.8435, 0.0382], ["Cl", "18h", 0.1578, 0.8422, 0.4622]]}}, "notes_on_the_results": {"notes": ["Through its 6 Cl, Ca shares a face with 1 Ni, and corners with 3 Ni. Through its 6 Cl, Ni1 shares corners with 6 Ca. Through its 6 Cl, Ni2 shares faces with 2 Ca. That count leaves out Rb.", "The spins lie 7.1 Å or more apart and hardly couple, so they would be paramagnetic at all but the lowest temperatures.", "Occupations of the d shells' natural orbitals, out of 1 for each spin, with U = 2.4 eV on Ni: Ni1, majority 1.00 × 5 and minority 1.00 × 3, 0.16 × 2; Ni2, majority 1.00 × 5 and minority 1.00 × 2, 0.99, 0.17 × 2."]}, "run_times": {"relaxation_and_ground_state": ["The learned potential PET-OMat, first guess at the structure, which DFT may not use (20 atoms): 12 s on 4 vCPUs (AMD EPYC).", "r²SCAN+U+rVV10 single point, 4 runs (20 atoms): from 10 s (16 k-points, light settings) to 23 s (25 k-points, spin-polarised) on 4 vCPUs (Intel Xeon), summing to 67 s.", "r²SCAN+U+rVV10 single point, 10 runs (spin-polarised): from 14 s (20 atoms, 32 k-points, light settings) to 70 s (40 atoms, 50 k-points) on 16 vCPUs (Intel Xeon), summing to 4.4 min.", "r²SCAN+U+rVV10 relaxation (20 atoms, 25 k-points, spin-polarised, 6 steps): 18 s on 16 vCPUs (Intel Xeon).", "r²SCAN+U+rVV10 single point with band energies, 2 runs (40 atoms, 50 k-points, spin-polarised): 2.3 min (bands at 21 k-points) and 3.3 min (bands at 56 k-points) on 16 vCPUs (Intel Xeon).", "Together these used 2.8 vCPU-hours."]}}